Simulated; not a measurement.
{"formula": "Cr5Ir", "space_group": "Cmmm", "property": "magnetic ground state among collinear orders", "method": {"name": "r²SCAN", "program": "dft", "known_error": "On metals of V to Ni other than oxides and halides in our tests, it told rightly whether a magnet has a net moment or is an antiferromagnet in 82 of 96, made strong magnets' net moments 14% too large on average, and gave moments to 13 of 22 that have no magnetic order. Its competing phases and elements may have used any of our builds. Put on one zero, their energies agreed within 0.13 meV per atom in nine of ten, but about one magnetic run in fifty ended in another state."}, "notes": ["The moments are spins alone, and a site's is that within a sphere whose radius is about 0.4 of its atom's shortest bond.", "A label such as Cr1 counts that element's sites, in the structure's order.", "The values with spin–orbit coupling rest on a further run, with no atom moved and the spins started along c. All the others leave it out.", "The polarisation is averaged over about 0.1 eV.", "Moments that are too large can reverse the polarisation's sign, as they do in iron.", "r²SCAN puts the magnetic metals Cr, Fe and Co too low in energy beside many of their compounds, so one that has been made can seem unstable, most of all where that element is among its competing phases.", "In our tests r²SCAN made most magnetic metals' net moments too large, a few by over half. A weak moment can be several times too large, and even a large one may not be real.", "r²SCAN's large moments on Cr made several metals' volumes over 5% too large in our tests."], "caution": "Some of these results are doubtful; see the notes after them.", "values": {"magnetic_order": "ferrimagnetic", "kind_of_order_is_decided_in_this_method": true, "net_moment_μB_per_formula_unit": 3.06, "magnetisation_T": 0.44, "site_moments_μB": {"Cr1": 2.65, "Cr2": 2.66, "Cr3": -2.58, "Ir": 0.17}, "spin_polarisation_at_fermi_level_percent": 91, "with_spin_orbit": {"sizes_of_spin_moments_μB": {"Cr": 2.62, "Ir": 0.16}, "net_spin_moment_μB_per_formula_unit": 3.06}, "without_it_on_the_same_k_points": {"sizes_of_spin_moments_μB": {"Cr": 2.63, "Ir": 0.18}, "net_spin_moment_μB_per_formula_unit": 3.06}, "list_of_orders": [{"order": "the ground state's order (spins opposed in all of the Cr1–Cr3 pairs at 2.56 Å, all of the Cr2–Cr3 pairs at 2.56 Å, all at 2.60 Å and none of the Cr2–Cr2 pairs at 2.92 Å)", "energy_meV_per_magnetic_atom": 0}, {"order": "spins opposed in all of the Cr1–Cr3 pairs at 2.56 Å, none of the Cr2–Cr3 pairs at 2.56 Å, all at 2.60 Å and all of the Cr2–Cr2 pairs at 2.92 Å", "energy_meV_per_magnetic_atom": 230}, {"order": "spins opposed in all of the Cr1–Cr3 pairs at 2.56 Å, all of the Cr2–Cr3 pairs at 2.56 Å, half at 2.60 Å and half of the Cr2–Cr2 pairs at 2.92 Å", "energy_meV_per_magnetic_atom": 272}]}, "structure": {"cell": {"a": 4.249, "b": 12.669, "c": 2.98}, "sites": [["Cr", "2a", 0, 0, 0], ["Cr", "4i", 0, 0.329, 0], ["Cr", "4j", 0, 0.1642, 0.5], ["Ir", "2c", 0.5, 0, 0.5]], "relaxed_in": "r²SCAN", "starting_structure": "a calculated one from the Alexandria database"}, "ground_state": {"method": "r²SCAN", "program": "dft", "energy_above_hull_meV_per_atom": 60}, "notes_on_the_results": {"notes": ["By their coarse meshes of k-points, the list's energies can be several meV off.", "Spins are opposed in all of the Cr1–Cr3 pairs at 2.56 Å and in all of the Cr2–Cr3 pairs at 2.56 Å.", "This is the lowest state found from 31 collinear starts. The list's distances and energies, per Cr, are from rougher runs with fewer k-points, on the structure relaxed from parallel spins. Some spins of a parallel start turned over by themselves, so there is no relaxed parallel state to compare with. The list leaves out further states, from +356 up."]}}